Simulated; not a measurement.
{"formula": "AcTaON2", "space_group": "P1", "property": "electric field gradients and quadrupole couplings", "method": {"name": "r²SCAN", "program": "dft", "known_error": "In our tests on 74 crystals, 83 quadrupole couplings of various elements lay typically 10% from the measured ones, and within 25% four times in five, though small ones can be far off."}, "notes": ["The gradients are for atoms at rest. Vzz is the tensor's principal value of largest size. A coupling is the size of eQVzz/h, for the isotope's tabulated quadrupole moment Q (Stone, IAEA, INDC(NDS)-0833, 2021). A site's number counts its element's sites in the structure's order.", "Spin–orbit coupling is left out, which can move the gradients at and beside Ta. In our tests it moved some heavy elements' by next to nothing, and Bi's in Bi₂Se₃ by over half.", "The remaining notes are on the crystal's structure and ground state.", "The gap in r²SCAN is typically 20 to 30% too narrow, by our tests."], "caution": "The crystal's structure or ground state is in some doubt; see the notes after the results.", "values": {"sites": {"Ac1": {"Vzz_1e21_V_per_m2": -17.0, "asymmetry": 0.19}, "Ac2": {"Vzz_1e21_V_per_m2": -13.2, "asymmetry": 0.55}, "Ac3": {"Vzz_1e21_V_per_m2": -14.0, "asymmetry": 0.16}, "Ac4": {"Vzz_1e21_V_per_m2": 15.5, "asymmetry": 0.71}, "Ta1": {"Vzz_1e21_V_per_m2": 16.1, "asymmetry": 0.49, "isotope": "181Ta", "quadrupole_coupling_size_MHz": 1231, "highest_NQR_line_MHz": 257}, "Ta2": {"Vzz_1e21_V_per_m2": 7.61, "asymmetry": 0.79, "isotope": "181Ta", "quadrupole_coupling_size_MHz": 583, "highest_NQR_line_MHz": 117}, "Ta3": {"Vzz_1e21_V_per_m2": 11.5, "asymmetry": 0.17, "isotope": "181Ta", "quadrupole_coupling_size_MHz": 883, "highest_NQR_line_MHz": 189}, "Ta4": {"Vzz_1e21_V_per_m2": -14.5, "asymmetry": 0.48, "isotope": "181Ta", "quadrupole_coupling_size_MHz": 1111, "highest_NQR_line_MHz": 232}, "O1": {"Vzz_1e21_V_per_m2": 2.72, "asymmetry": 0.32, "isotope": "17O", "quadrupole_coupling_size_MHz": 1.68, "highest_NQR_line_MHz": 0.495}, "O2": {"Vzz_1e21_V_per_m2": 2.06, "asymmetry": 0.43, "isotope": "17O", "quadrupole_coupling_size_MHz": 1.28, "highest_NQR_line_MHz": 0.371}, "O3": {"Vzz_1e21_V_per_m2": 1.94, "asymmetry": 0.34, "isotope": "17O", "quadrupole_coupling_size_MHz": 1.2, "highest_NQR_line_MHz": 0.353}, "O4": {"Vzz_1e21_V_per_m2": 1.98, "asymmetry": 0.73, "isotope": "17O", "quadrupole_coupling_size_MHz": 1.23, "highest_NQR_line_MHz": 0.339}, "N1": {"Vzz_1e21_V_per_m2": -2.28, "asymmetry": 0.16, "Vzz_axis": "towards a neighbouring Ta", "isotope": "14N", "quadrupole_coupling_size_MHz": 1.13, "highest_NQR_line_MHz": 0.892}, "N2": {"Vzz_1e21_V_per_m2": -1.95, "asymmetry": 0.63, "Vzz_axis": "towards a neighbouring Ta", "isotope": "14N", "quadrupole_coupling_size_MHz": 0.962, "highest_NQR_line_MHz": 0.873}, "N3": {"Vzz_1e21_V_per_m2": -2.48, "asymmetry": 0.1, "Vzz_axis": "towards a neighbouring Ta", "isotope": "14N", "quadrupole_coupling_size_MHz": 1.22, "highest_NQR_line_MHz": 0.949}, "N4": {"Vzz_1e21_V_per_m2": -2.61, "asymmetry": 0.31, "Vzz_axis": "towards a neighbouring Ta", "isotope": "14N", "quadrupole_coupling_size_MHz": 1.29, "highest_NQR_line_MHz": 1.07}, "N5": {"Vzz_1e21_V_per_m2": -2.79, "asymmetry": 0.28, "Vzz_axis": "towards a neighbouring Ta", "isotope": "14N", "quadrupole_coupling_size_MHz": 1.38, "highest_NQR_line_MHz": 1.13}, "N6": {"Vzz_1e21_V_per_m2": -2.33, "asymmetry": 0.32, "Vzz_axis": "towards a neighbouring Ta", "isotope": "14N", "quadrupole_coupling_size_MHz": 1.15, "highest_NQR_line_MHz": 0.955}, "N7": {"Vzz_1e21_V_per_m2": -2.13, "asymmetry": 0.27, "Vzz_axis": "towards a neighbouring Ta", "isotope": "14N", "quadrupole_coupling_size_MHz": 1.05, "highest_NQR_line_MHz": 0.862}, "N8": {"Vzz_1e21_V_per_m2": -2.51, "asymmetry": 0.04, "Vzz_axis": "towards a neighbouring Ta", "isotope": "14N", "quadrupole_coupling_size_MHz": 1.24, "highest_NQR_line_MHz": 0.941}}}, "structure": {"cell": {"a": 5.796, "b": 5.804, "c": 10.041, "alpha": 73.76, "beta": 73.62, "gamma": 60.56}, "sites": [["Ac", "1a", 0, 0, 0], ["Ac", "1a", 0.2477, 0.2518, 0.2499], ["Ac", "1a", 0.4925, 0.5001, 0.5012], ["Ac", "1a", 0.7348, 0.7544, 0.7553], ["Ta", "1a", 0.1102, 0.1408, 0.6282], ["Ta", "1a", 0.3571, 0.3914, 0.8633], ["Ta", "1a", 0.6468, 0.608, 0.1316], ["Ta", "1a", 0.8526, 0.8738, 0.3801], ["O", "1a", 0.0821, 0.9533, 0.4709], ["O", "1a", 0.2403, 0.7266, 0.215], ["O", "1a", 0.4861, 0.9749, 0.9865], ["O", "1a", 0.5595, 0.4432, 0.9853], ["N", "1a", 0.0132, 0.5097, 0.0093], ["N", "1a", 0.0175, 0.4795, 0.4812], ["N", "1a", 0.203, 0.267, 0.7565], ["N", "1a", 0.2624, 0.7391, 0.7469], ["N", "1a", 0.5331, 0.9967, 0.5141], ["N", "1a", 0.6996, 0.782, 0.2519], ["N", "1a", 0.7414, 0.2156, 0.729], ["N", "1a", 0.7576, 0.2523, 0.2521]], "relaxed_in": "r²SCAN", "starting_structure": "a guess, made by putting other elements into another crystal's structure, and relaxing or resizing it with learned potentials"}, "ground_state": {"method": "r²SCAN", "program": "dft", "energy_above_hull_meV_per_atom": 0, "magnetic_order": "none"}, "notes_on_the_results": {"notes": ["By Löwdin's projections, N4's p orbital along the axis of Vzz holds 1.43 electrons, and the two across it 1.36 each on average; N5's p orbital along the axis of Vzz holds 1.43 electrons, and the two across it 1.35 each on average; N8's p orbital along the axis of Vzz holds 1.44 electrons, and the two across it 1.37 each on average. These counts move charge from anions to cations, so they compare only between sites with like neighbours, and to about 0.03 electron. In our tests an imbalance of under 0.2 electron followed the gradient poorly.", "We haven't compared a gradient at Ac1, Ac2, Ac3 and Ac4 with measurement, so the known error doesn't cover it.", "The remaining notes are on the crystal's structure and ground state.", "Learned potentials relaxed some other structures of this formula and put them higher, and DFT didn't calculate them, so one may still be lower."]}, "run_times": {"this_property": ["r²SCAN single point with electric field gradients (20 atoms, 168 k-points): 53 s on 16 vCPUs (Intel Xeon).", "r²SCAN single point (20 atoms, 168 k-points): 24 s on 16 vCPUs (AMD EPYC).", "Together these used 21 vCPU-minutes."]}}